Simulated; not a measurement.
{"formula": "C14H28N2O12Zn", "space_group": "P-1", "property": "Seebeck coefficient against doping and temperature", "of": {"carriers": "holes"}, "method": {"name": "Boltzmann equation at a constant relaxation time, on r²SCAN's bands with spin–orbit coupling and without rVV10", "program": "The DFT code and BoltzTraP2 26.3.1", "known_error": "In our only tests with gaps over 1 eV in r²SCAN, on three oxides and TiCoSb, whose gaps reach 2.2 eV, it fell short of all 14 measured coefficients, typically by a third. Our checks add no k-points between the lines that a note describes, so a value can occasionally be off by several times what they show, above all where many bands cross near an edge, as in a supercell."}, "notes": ["Each mass is that of one parabolic band with as many holes and the same conductivity or Seebeck coefficient.", "While one sign of carrier conducts, the coefficient depends on how the relaxation time changes with energy, and not on its length. The second set of values has scattering in proportion to the density of states, which in doped crystals missed measurements by more, nearly always falling short, and sometimes had the wrong sign.", "The highest power factor is sought among the dopings of 10¹⁷ to 10²¹ per cm³ that give the coefficient the carriers' own sign, and leave the Fermi level within 0.5 eV of the gap.", "Doping only moves the Fermi level in the static crystal's bands, which is crude at 10²¹ per cm³. Phonon drag and polarons are left out, and whether the crystal can be so doped or so heated isn't calculated.", "The remaining notes are on the crystal's structure and ground state.", "The gap in r²SCAN+rVV10 is typically 20 to 30% too narrow, by our tests."], "caution": "Some of these results are doubtful; see the notes after them.", "values": {"net_doping_per_cm3": [1e+18, 1e+19, 1e+20, 1e+21], "seebeck_coefficient_microvolt_per_K": {"300 K": [722, 524, 325, 115], "600 K": [743, 544, 345, 136], "900 K": [762, 563, 364, 159]}, "seebeck_coefficient_with_scattering_by_density_of_states_microvolt_per_K": {"300 K": [705, 507, 310, 115], "600 K": [740, 542, 342, 136], "900 K": [761, 563, 364, 160]}, "seebeck_coefficient_by_axis_microvolt_per_K": {"best conducting": {"300 K": [727, 528, 329, 117], "600 K": [743, 545, 345, 135], "900 K": [760, 562, 363, 157]}, "second": {"300 K": [682, 483, 285, 85], "600 K": [732, 533, 334, 133], "900 K": [764, 566, 368, 168]}, "third": {"300 K": [676, 478, 280, 84], "600 K": [784, 585, 389, 210], "900 K": [846, 647, 450, 259]}}, "conductivity_over_relaxation_time_1e18_per_ohm_m_s": {"300 K": [0.005, 0.05, 0.49, 4.2], "600 K": [0.0031, 0.031, 0.3, 2.5], "900 K": [0.002, 0.02, 0.2, 1.7]}, "conductivity_over_relaxation_time_by_axis_1e18_per_ohm_m_s": {"best conducting": {"300 K": [0.014, 0.14, 1.3, 12], "600 K": [0.0084, 0.084, 0.83, 7.0], "900 K": [0.0056, 0.056, 0.55, 4.7]}, "second": {"300 K": [0.0013, 0.013, 0.13, 0.86], "600 K": [0.00067, 0.0067, 0.065, 0.51], "900 K": [0.00044, 0.0044, 0.043, 0.36]}, "third": {"300 K": [0.00015, 0.0015, 0.014, 0.09], "600 K": [8.6e-05, 0.00086, 0.0084, 0.073], "900 K": [7.8e-05, 0.00078, 0.0078, 0.075]}}, "fermi_level_below_the_valence_band_top_eV": {"300 K": [-0.17, -0.11, -0.05, 0.02], "600 K": [-0.38, -0.26, -0.14, -0.01], "900 K": [-0.61, -0.43, -0.25, -0.06]}, "conductivity_mass_in_electron_masses": {"300 K": [5.6, 5.6, 5.7, 6.6], "600 K": [9.2, 9.2, 9.3, 11], "900 K": [14, 14, 14, 16]}, "seebeck_mass_in_electron_masses": {"300 K": [5.9, 5.9, 5.8, 4.3], "600 K": [3.4, 3.4, 3.4, 2.7], "900 K": [2.7, 2.7, 2.6, 2.2]}, "highest_power_factor_over_relaxation_time_1e10_W_per_m_K2_s": {"300 K": 7.7, "600 K": 5.7, "900 K": 4.7}, "doping_at_that_power_factor_per_cm3": {"300 K": 4e+20, "600 K": 5e+20, "900 K": 6e+20}, "seebeck_coefficient_at_that_power_factor_microvolt_per_K": {"300 K": 196, "600 K": 201, "900 K": 205}, "gap_of_these_bands_eV": 2.95}, "structure": {"cell": {"a": 6.859, "b": 7.723, "c": 9.69, "alpha": 79.41, "beta": 87.37, "gamma": 70.91}, "sites": [["N", "2i", 0.0409, 0.8051, 0.1882], ["H", "2i", 0.0652, -0.0183, 0.6981], ["H", "2i", 0.0945, 0.1822, 0.4771], ["H", "2i", 0.1145, 0.353, 0.3014], ["H", "2i", 0.1381, 0.5754, 0.0913], ["H", "2i", 0.2418, 0.1933, 0.0174], ["H", "2i", 0.2454, 0.0882, 0.1723], ["H", "2i", 0.3053, 0.7638, 0.8693], ["H", "2i", 0.3984, 0.816, 0.9984], ["H", "2i", 0.3597, 0.4049, 0.5877], ["H", "2i", 0.3742, 0.3827, 0.8411], ["H", "2i", 0.39, 0.6236, 0.3654], ["H", "2i", 0.4155, 0.9025, 0.4073], ["H", "2i", 0.4381, 0.1745, 0.812], ["H", "2i", 0.5069, 0.0552, 0.3343], ["Zn", "1a", 0, 0, 0], ["C", "2i", 0.0097, 0.5634, 0.4349], ["C", "2i", 0.022, 0.1308, 0.6926], ["C", "2i", 0.0391, 0.2453, 0.5684], ["C", "2i", 0.0756, 0.4981, 0.3096], ["C", "2i", 0.0893, 0.6224, 0.19], ["C", "2i", 0.3996, 0.6403, 0.6512], ["C", "2i", 0.4748, 0.476, 0.576], ["O", "2i", 0.1525, 0.1582, 0.0926], ["O", "2i", 0.2871, 0.8627, 0.9269], ["O", "2i", 0.3435, 0.6051, 0.7767], ["O", "2i", 0.3975, 0.7992, 0.5892], ["O", "2i", 0.3991, 0.2504, 0.8859], ["O", "2i", 0.4314, 0.9734, 0.3148]], "relaxed_in": "r²SCAN+rVV10", "starting_structure": "a measured one from the Crystallography Open Database"}, "ground_state": {"method": "r²SCAN+rVV10", "program": "dft", "energy_above_hull_meV_per_atom": 96, "magnetic_order": "none"}, "notes_on_the_results": {"notes": ["The holes are so heavy that they may hop rather than move in bands, which the calculation assumes.", "The bands have a gap of 2.95 eV, against a gap of 2.95 eV without spin–orbit coupling.", "Within 0.3 eV of their top, the valence bands have maxima at the zone-boundary point k = (0.5, 0, −0.5) (one valley), at the zone-boundary point k = (0.5, 0, 0) (one valley, 0.17 eV lower) and at the zone-boundary point k = (0.5, 0.5, 0.5) (one valley, 0.22 eV lower). Here k is in the reciprocal axes of the conventional cell. Valleys with a barrier of under 15 meV between them count as one. Where two bands cross, the interpolation can make the crossing look like a valley.", "The sums count the calculated bands' states within 1.2 eV of the band edges, with BoltzTraP2's limit on the Fermi function's argument (fd._FD_XMAX) set to 60. For the second set, our script finds the mean squared velocity at each energy in bins of 0.005 meV, on up to eight randomly shifted k-meshes.", "BoltzTraP2 interpolated the bands from 657 k-points that symmetry leaves distinct, and misses further points near the edges by about 1 meV. The crystal's lattice planes lie up to 9.5 Å apart, so each k-point near a band edge was put on a line of 12 across the zone, at right angles to those planes. As a check, the sums were repeated with lines of half as many, and with a Fourier series that is smoother from one line to the next, each time with other random shifts. That changes the given tables of Seebeck coefficients and conductivities by 2% or less, with a coefficient's size taken as at least 86 μV/K and at most 500.", "The values without an axis are for grains of all orientations side by side. In so low a symmetry the axes are the conductivity's principal ones, which are found anew at each doping and temperature. It can conduct under 5% as well along the third as it does at best, so the coefficient there is of little use.", "The remaining notes are on the crystal's structure and ground state.", "Its volume ends 7% smaller than in the measured structure from which it began. The calculation leaves out thermal and zero-point expansion."]}, "run_times": {"this_property": ["r²SCAN single point, 2 runs (57 atoms): 10 s (24 k-points) and 18 s (90 k-points) on 16 vCPUs (AMD EPYC).", "r²SCAN single point with band energies, 3 runs (57 atoms, 24 k-points): from 11 s (bands at 15 k-points) to 22 s (bands at 107 k-points) on 16 vCPUs (AMD EPYC), summing to 46 s.", "r²SCAN+SOC single point with band energies, 2 runs (57 atoms, 24 k-points): 71 s (bands at 168 k-points) and 1.9 min (bands at 46 k-points) on 16 vCPUs.", "r²SCAN+SOC single point with band energies, 3 runs (57 atoms, 24 k-points, bands at 163 k-points): 4.3 to 6.3 min each on 16 vCPUs (Intel Xeon), summing to 16 min.", "BoltzTraP2, band interpolation and Boltzmann transport, 3 runs (57 atoms, 13 bands): from 15 s (330 irreducible k-points) to 20 s (657 irreducible k-points) on 4 vCPUs (AMD EPYC), summing to 55 s.", "BoltzTraP2, band interpolation and search for valleys (57 atoms, 13 bands, 174 irreducible k-points): 3 s on 4 vCPUs (AMD EPYC).", "Together these used 5.4 vCPU-hours."]}}